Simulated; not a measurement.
{"formula": "Sc3GaO6", "space_group": "R-3", "property": "large polarons", "method": {"name": "r²SCAN, by Fröhlich's model and Feynman's solution of it, from the band masses, the Born charges and the vibrations at Γ", "program": "dft", "known_error": "In our tests on six simple semiconductors and halides, the electrons' coupling lay within 20% of the value that follows from measurements in five (listed by Devreese, arXiv:cond-mat/0004497) and was half of it in CuCl (whose measured phonon we took from memory), and holes, edges of d or f bands and compounds of Pb, Bi or Po weren't tested."}, "notes": ["Masses are in electron masses, at the polar phonons' energy from each band edge, and α is the Fröhlich coupling. The model leaves out short-range forces, which can trap a carrier whatever its α.", "Here k is in the reciprocal vectors of the cell that is given.", "The remaining notes are on the crystal's structure and ground state.", "The gap in r²SCAN is typically 20 to 30% too narrow, by our tests."], "caution": "The crystal's structure or ground state is in some doubt; see the notes after the results.", "values": {"electron_frohlich_coupling": 4.14, "electron_polaron_binding_meV": 375, "electron_polaron_mass_m_e": 12, "hole_frohlich_coupling": 3.99, "hole_polaron_binding_meV": 361, "hole_polaron_mass_m_e": null, "mean_longitudinal_polar_phonon_meV": 85}, "structure": {"cell": {"a": 8.772, "c": 10.228}, "sites": [["Sc", "18f", 0.0421, 0.2674, 0.2057], ["Ga", "3a", 0, 0, 0], ["Ga", "3b", 0, 0, 0.5], ["O", "18f", 0.0253, 0.2076, 0.4006], ["O", "18f", 0.0272, 0.1867, 0.8791]], "relaxed_in": "r²SCAN", "starting_structure": "a calculated one from the Alexandria database"}, "ground_state": {"method": "r²SCAN", "program": "dft", "energy_above_hull_meV_per_atom": 11, "magnetic_order": "none"}, "notes_on_the_results": {"notes": ["ε∞ is 4.18 and ε₀ is 13.9, and 1/ε∞ − 1/ε₀, as a mean over directions, is 0.167. The longitudinal polar modes that screen most lie at about 84 meV.", "Electrons, at a point near k = (0, 0, 0.4): the conductivity mass is 4.4, and α uses ⟨√m⟩² = 3.8. Summed over the polar modes, α is 4.14, and with a mean phonon of 85 meV the length √(ħ/2mω) is 3.4 Å. The polaron is bound by 375 meV, and its mass is 12. By direction and band, the masses run from about 2.9 to 8.9 or more, so one mass stands for them only roughly. So heavy a carrier, with so short a length, may really be a small polaron, which this model doesn't describe. Many carriers would lie further from the edge than the band was followed, so the conductivity mass and the polaron's mass are rough. The band is no ellipsoid, and by a rough estimate its warping could change the polaron's mass by a tenth to a fifth.", "Holes, at the zone-boundary point k = (0.5, 0.5, 0): the conductivity mass is 4.2, and α uses ⟨√m⟩² = 3.5. Summed over the polar modes, α is 3.99, and with a mean phonon of 85 meV the length √(ħ/2mω) is 3.5 Å. The polaron is bound by 361 meV, and its mass is 13. With the band's anisotropy, the coupling adds to the polaron's mass, to first order, as α = 4.90 would in a round band. By direction and band, the masses run from about 1.4 to 11 or more, so one mass stands for them only roughly. So heavy a carrier, with so short a length, may really be a small polaron, which this model doesn't describe. Many carriers would lie further from the edge than the band was followed, so the conductivity mass and the polaron's mass are rough. The band is no ellipsoid, and by a rough estimate its warping could change the polaron's mass by over a fifth. So the polaron's mass counts as no value.", "Each band within 0.12 eV of an edge is calculated out to 0.4 Å⁻¹ from it, and interpolated smoothly between the calculated directions. The conductivity mass is from the carriers' mean squared speed in those bands, by Boltzmann's weights. Their kT is set to two fifths of the phonons' energy, so that a parabolic band's current would be carried at that energy.", "For the coupling and the range of masses, a band is taken as a parabola in each direction, which understates α and the polaron's mass where it flattens further out. Where it doesn't reach the phonons' energy, the parabola is fitted where it comes nearest to that, and is rough. In the coupling, a split-off band counts by its Boltzmann factor at 300 K, or is left out if it's over 0.04 eV away and flat in some direction. A polaron's mass is the conductivity mass times the factor that Feynman's whole solution gives for the ellipsoid that best fits its band.", "The remaining notes are on the crystal's structure and ground state.", "Learned potentials relaxed some other structures of this formula and put them higher, and DFT didn't calculate them, so one may still be lower."]}, "run_times": {"this_property": ["r²SCAN DFPT Γ-point phonons, permittivity and Born charges with their ground state (20 atoms, 54 k-points): 6.9 min on 16 vCPUs (Intel Xeon).", "r²SCAN single point with band energies, 2 runs (20 atoms, 54 k-points): 10 s (bands at 134 k-points) and 13 s (bands at 189 k-points) on 16 vCPUs (AMD EPYC).", "r²SCAN single point with band energies, 6 runs (20 atoms, 54 k-points): from 12 s (bands at 3 k-points) to 90 s (bands at 169 k-points) on 4 vCPUs (Intel Xeon), summing to 2.8 min.", "Together these used 2.1 vCPU-hours."]}}